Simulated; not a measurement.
{"material": "amorphous SiO₂/largely crystalline HfO₂ with an oxide layer of 50% Al and 50% W", "family": "dipole layers between amorphous silica and largely crystalline hafnia", "design": {"dopant": "Al", "codopant": "W", "share": 50}, "added_cations_1e14_per_cm2": {"Al": 3.63, "W": 3.63}, "method": "Learned potentials made this structure. NEP89 quenched the two films, and PET-MAD relaxed them, and then, with every mass set to 25 u, melted the middle of the stack at 5000 K, held it at 3200 K for 4.5 ps, cooled it to 1400 K in 9 ps and then to 100 K, and relaxed it. r²SCAN at 500 eV (PAW, Γ point, dipole correction) then relaxed it for up to 12 steps, towards 0.12 eV/Å. Atoms tagged 0 stayed where the potentials put them, and those tagged 2 moved as one body. The undoped stacks' and crystalline oxides' values were calculated beforehand in the DFT code, with the same PAW files. A threshold shift is the vacuum step of a blank, which is the same stack with a layer of HfO₂, less this stack's.", "check_against_measurements": "This method missed its check: for six elements, differences between mean shifts were 0.32 V off, where 0.25 was allowed and predicting no change gives 0.44. That supports a large change's direction, and not its size. The other quantities are unchecked. Measured with Al alone, in other stacks: +40 mV for each 10¹⁴/cm² (Suarez-Segovia et al., IEEE Electron Device Letters), and +0.12 V for 0.56 nm of its oxide (Zheng et al., IEEE Transactions on Electron Devices, 2022). No measured shift was compared for W.", "limits": "There is no silicon channel, gate metal or fixed charge, and the layer was put at the interface by hand. The potentials have no explicit long-range electrostatics. PET-MAD's energies favour large dipoles more than r²SCAN's do, so it probably exaggerates differences between layers. The slab's free faces can set its gap. The melt's height is fixed by an assumed volume for each oxide, which the added thickness mostly repeats.", "note": "This is one small glass. Its step scatters from glass to glass by 0.6 to 1.2 V, depending on the layer, so only the mean of many is a prediction. A state's shares are as the DFT code divides it among the atoms, and another division would give other shares.", "zero_of_the_shifts": "The blank only adds HfO₂ to HfO₂, which should shift nothing, yet its vacuum step lies 0.26 ± 0.05 V from that of the stack with no layer, for an unknown cause. So the zero of these shifts is unsure by about that much, and those from the blank were mostly more negative than the measured ones.", "threshold_shift_of_all_cells_V": {"mean": 0.095, "standard_error": 0.073, "cells": 124, "mean_from_the_stack_with_no_layer": 0.362}, "r2SCAN": {"vacuum_step_hafnia_less_silica_eV": -1.085, "slab_gap_eV": 3.002, "highest_filled_state_shares": {"O": 0.95, "Si": 0.0, "Hf": 0.05, "Al": 0.0, "W": 0.0}, "lowest_empty_state_shares": {"O": 0.4, "Si": 0.01, "Hf": 0.03, "Al": 0.01, "W": 0.55}, "threshold_shift_V": -0.298, "largest_force_left_eV_per_angstrom": 0.317, "dopants": {"Al": {"effective_coordination_number": 4.58, "oxygen_bond_angstrom": 1.828, "share_of_its_oxygens_on_Si": 0.18, "share_of_its_oxygens_on_Hf": 0.76}, "W": {"effective_coordination_number": 4.72, "oxygen_bond_angstrom": 1.847, "share_of_its_oxygens_on_Si": 0.1, "share_of_its_oxygens_on_Hf": 0.71}}, "Si_O_Si_bridges": 45, "oxygens_on_one_Si": 6, "O_O_bonds": 0}, "structure_from_the_learned_potentials": {"cell_angstrom": [10.5, 10.5, 30.0], "elements": "O O O O O O O O Si O Si O O O Si O Si O O Si O Si O O Si Si Si O O O Si O O O Si O Si O O O Si O O O O O O O O Si Si Si Si O Si O O O O Si O O Si O Si O Si O O O Si Si Hf O O Hf Hf O O O O Hf O O O O O Hf O Hf O O O O Hf O O Hf O Hf O Hf O O O O O O Hf O O O O Hf Hf Hf O Hf O O Hf O O O Hf O Hf O O O Hf Hf O O Hf O Hf O O O Hf O Hf O Al O W O O O O Al O O O O O W O O O O O O O Al O Al W W", "tags": "00101010110110110010100000011110010101010110100010100010111100111010101121212222121221211112112121121212221122221211212211212212212211211112121111111111111111111111111111", "positions_angstrom": [[5.346, 7.885, 5.756], [6.791, 5.822, 6.157], [10.445, 2.066, 15.646], [0.037, 2.566, 6.972], [5.599, 3.157, 11.843], [3.437, 4.273, 8.391], [8.065, 3.535, 12.129], [1.665, 0.792, 6.004], [4.305, 9.386, 11.783], [7.108, 1.989, 10.217], [1.586, 2.216, 6.766], [7.079, 4.647, 9.981], [0.428, 9.581, 11.159], [2.336, 8.826, 7.502], [8.202, 0.945, 9.686], [1.489, 3.391, 9.892], [7.77, 0.373, 6.605], [4.191, 5.452, 6.132], [3.712, 2.148, 13.02], [1.474, 7.513, 7.979], [1.617, 2.497, 18.68], [8.383, 5.905, 6.426], [7.542, 0.557, 8.2], [5.347, 9.317, 7.952], [9.937, 8.491, 6.216], [5.214, 8.133, 9.067], [2.143, 9.734, 6.141], [9.314, 5.52, 13.039], [4.324, 8.51, 10.378], [6.711, 8.007, 9.751], [1.416, 10.437, 12.114], [5.153, 6.782, 8.152], [8.458, 3.424, 8.291], [1.585, 1.274, 11.227], [2.932, 2.97, 9.206], [4.998, 0.358, 11.587], [5.375, 6.476, 6.554], [7.911, 3.231, 16.482], [8.534, 5.994, 8.051], [0.264, 7.254, 12.04], [9.028, 3.075, 6.793], [9.261, 7.851, 14.299], [9.582, 4.932, 10.375], [8.937, 9.77, 6.306], [8.086, 7.779, 12.035], [9.098, 7.178, 5.679], [3.725, 9.862, 5.7], [1.899, 6.135, 7.199], [8.082, 10.106, 10.592], [8.52, 4.809, 9.161], [8.012, 8.482, 10.556], [2.922, 4.879, 6.96], [5.168, 9.394, 6.324], [10.449, 7.977, 7.67], [9.36, 7.144, 12.867], [0.84, 8.941, 5.437], [9.391, 7.96, 9.894], [9.722, 1.629, 9.954], [1.022, 0.368, 13.601], [0.52, 2.364, 10.712], [6.382, 10.398, 5.891], [2.355, 1.893, 8.152], [0.33, 8.055, 10.63], [3.952, 2.286, 10.196], [4.255, 2.748, 14.437], [8.192, 1.866, 6.096], [4.56, 1.93, 11.643], [2.261, 3.598, 6.168], [1.476, 7.469, 9.616], [8.988, 4.465, 5.941], [9.429, 4.357, 11.936], [6.94, 3.38, 11.0], [3.876, 2.333, 24.138], [9.355, 4.013, 20.545], [2.587, 4.086, 24.508], [8.071, 7.53, 15.834], [1.211, 4.085, 23.038], [0.089, 9.335, 22.742], [7.868, 5.828, 22.547], [7.863, 9.33, 22.547], [6.714, 2.26, 18.723], [3.873, 9.333, 24.139], [7.531, 5.055, 18.605], [5.342, 5.834, 22.74], [5.027, 7.583, 24.559], [1.769, 5.695, 18.579], [2.615, 9.333, 22.555], [2.379, 9.096, 17.067], [4.619, 4.262, 14.64], [3.067, 1.732, 17.473], [3.138, 9.369, 15.1], [7.833, 7.582, 24.5], [1.52, 4.002, 20.766], [9.9, 9.652, 17.105], [1.21, 7.586, 23.04], [3.924, 0.464, 20.845], [2.582, 0.583, 24.51], [2.442, 9.398, 20.422], [7.091, 5.775, 15.917], [3.879, 5.833, 24.136], [6.005, 9.415, 18.896], [6.462, 4.084, 23.033], [6.723, 0.869, 20.897], [10.273, 7.586, 24.563], [5.029, 4.083, 24.561], [2.585, 7.586, 24.511], [9.553, 6.066, 16.35], [9.534, 2.019, 18.988], [9.121, 9.333, 24.131], [2.618, 5.837, 22.555], [0.091, 2.335, 22.742], [5.337, 9.335, 22.743], [3.142, 10.456, 18.556], [9.123, 2.334, 24.132], [9.68, 1.139, 17.139], [2.639, 2.129, 20.526], [5.025, 0.584, 24.563], [5.369, 0.634, 19.426], [7.832, 0.586, 24.496], [10.272, 0.584, 24.56], [2.546, 5.962, 20.414], [7.749, 0.707, 16.645], [7.834, 4.086, 24.509], [8.139, 7.982, 17.776], [6.454, 0.585, 23.031], [7.865, 2.342, 22.548], [5.421, 7.578, 18.916], [0.094, 5.836, 22.747], [10.276, 4.082, 24.562], [1.07, 8.899, 18.831], [1.208, 0.584, 23.038], [9.123, 5.832, 24.134], [1.714, 4.68, 15.942], [1.499, 7.624, 21.017], [6.457, 7.585, 23.03], [6.599, 7.025, 20.479], [5.569, 4.23, 18.976], [1.644, 0.474, 16.6], [5.135, 5.909, 17.74], [2.617, 2.331, 22.556], [8.197, 5.756, 20.415], [5.339, 2.335, 22.742], [7.993, 2.384, 20.388], [10.129, 4.413, 17.92], [1.371, 1.304, 14.992], [9.016, 9.891, 19.758], [6.503, 2.022, 16.56], [6.443, 8.729, 15.418], [2.767, 9.577, 12.142], [4.152, 2.527, 19.189], [0.083, 3.236, 12.03], [0.158, 3.483, 19.369], [3.676, 7.793, 19.818], [6.73, 3.998, 20.808], [4.912, 8.673, 13.139], [5.046, 1.022, 17.261], [5.351, 3.602, 16.974], [4.69, 8.395, 15.042], [1.347, 0.622, 20.88], [5.686, 1.94, 14.91], [1.368, 7.411, 16.544], [9.572, 7.073, 19.726], [4.255, 5.083, 20.167], [2.999, 2.178, 15.395], [4.506, 6.66, 15.097], [5.324, 5.231, 15.999], [4.286, 8.4, 17.025], [8.428, 4.823, 17.075], [0.853, 5.705, 16.992], [9.631, 8.681, 18.745]]}, "structure_after_r2SCAN": {"cell_angstrom": [10.5, 10.5, 30.0], "elements": "O O O O O O O O Si O Si O O O Si O Si O O Si O Si O O Si Si Si O O O Si O O O Si O Si O O O Si O O O O O O O O Si Si Si Si O Si O O O O Si O O Si O Si O Si O O O Si Si Hf O O Hf Hf O O O O Hf O O O O O Hf O Hf O O O O Hf O O Hf O Hf O Hf O O O O O O Hf O O O O Hf Hf Hf O Hf O O Hf O O O Hf O Hf O O O Hf Hf O O Hf O Hf O O O Hf O Hf O Al O W O O O O Al O O O O O W O O O O O O O Al O Al W W", "tags": "00101010110110110010100000011110010101010110100010100010111100111010101121212222121221211112112121121212221122221211212211212212212211211112121111111111111111111111111111", "positions_angstrom": [[5.346, 7.885, 5.756], [6.791, 5.822, 6.157], [10.218, 1.621, 15.518], [0.037, 2.566, 6.972], [5.56, 3.076, 11.842], [3.437, 4.273, 8.391], [8.02, 3.588, 12.159], [1.665, 0.792, 6.004], [4.242, 9.326, 11.698], [7.134, 1.951, 10.265], [1.586, 2.216, 6.766], [7.076, 4.616, 9.986], [0.525, 9.541, 10.699], [2.336, 8.826, 7.502], [8.219, 0.931, 9.676], [1.51, 3.409, 9.912], [7.77, 0.373, 6.605], [4.191, 5.452, 6.132], [3.494, 1.999, 12.778], [1.474, 7.513, 7.979], [1.193, 1.921, 18.483], [8.383, 5.905, 6.426], [7.542, 0.557, 8.2], [5.347, 9.317, 7.952], [9.937, 8.491, 6.216], [5.214, 8.133, 9.067], [2.143, 9.734, 6.141], [9.403, 5.536, 12.98], [4.226, 8.473, 10.294], [6.666, 8.022, 9.822], [1.324, 10.329, 11.858], [5.153, 6.782, 8.152], [8.458, 3.424, 8.291], [1.544, 1.243, 11.137], [2.932, 2.97, 9.206], [5.007, 0.269, 11.524], [5.375, 6.476, 6.554], [7.704, 2.607, 16.404], [8.534, 5.994, 8.051], [0.256, 7.447, 12.086], [9.028, 3.075, 6.793], [9.166, 7.69, 14.4], [9.59, 4.906, 10.364], [8.937, 9.77, 6.306], [8.086, 7.811, 12.086], [9.098, 7.178, 5.679], [3.725, 9.862, 5.7], [1.899, 6.135, 7.199], [8.17, 10.067, 10.553], [8.52, 4.809, 9.161], [8.004, 8.453, 10.583], [2.922, 4.879, 6.96], [5.168, 9.394, 6.324], [10.449, 7.977, 7.67], [9.367, 7.169, 12.899], [0.84, 8.941, 5.437], [9.317, 7.783, 9.909], [9.718, 1.648, 9.899], [0.647, 0.037, 13.29], [0.506, 2.365, 10.671], [6.382, 10.398, 5.891], [2.355, 1.893, 8.152], [0.294, 7.962, 10.542], [4.002, 2.223, 10.093], [3.824, 2.389, 14.304], [8.192, 1.866, 6.096], [4.546, 1.839, 11.553], [2.261, 3.598, 6.168], [1.437, 7.29, 9.591], [8.988, 4.465, 5.941], [9.421, 4.337, 11.92], [6.916, 3.352, 11.02], [3.482, 1.807, 23.919], [8.954, 3.534, 20.381], [2.194, 3.56, 24.289], [7.802, 7.047, 15.684], [0.817, 3.559, 22.819], [-0.305, 8.809, 22.522], [7.475, 5.302, 22.328], [7.469, 8.804, 22.328], [6.33, 1.691, 18.498], [3.479, 8.807, 23.919], [7.155, 4.55, 18.416], [4.948, 5.308, 22.521], [4.633, 7.057, 24.34], [1.424, 5.13, 18.365], [2.221, 8.807, 22.336], [2.096, 8.492, 16.796], [4.042, 3.894, 14.659], [2.581, 1.128, 17.259], [2.816, 8.725, 14.831], [7.439, 7.056, 24.28], [1.109, 3.474, 20.547], [9.411, 9.529, 17.197], [0.816, 7.06, 22.821], [3.543, -0.044, 20.611], [2.188, 0.057, 24.29], [2.07, 8.87, 20.196], [6.787, 5.259, 15.758], [3.485, 5.307, 23.917], [5.656, 8.924, 18.654], [6.068, 3.558, 22.814], [6.321, 0.34, 20.684], [9.88, 7.06, 24.344], [4.635, 3.558, 24.341], [2.191, 7.06, 24.292], [9.208, 5.496, 16.129], [9.127, 1.524, 18.882], [8.728, 8.807, 23.912], [2.225, 5.311, 22.335], [-0.303, 1.809, 22.523], [4.944, 8.809, 22.524], [2.783, 9.879, 18.318], [8.73, 1.808, 23.912], [9.077, 0.977, 16.902], [2.267, 1.608, 20.311], [4.631, 0.058, 24.343], [4.985, 0.119, 19.201], [7.438, 0.06, 24.276], [9.878, 0.058, 24.34], [2.17, 5.443, 20.198], [7.29, 0.216, 16.172], [7.441, 3.56, 24.289], [7.863, 7.546, 17.556], [6.061, 0.059, 22.811], [7.471, 1.816, 22.328], [5.071, 7.089, 18.698], [-0.3, 5.31, 22.528], [9.882, 3.556, 24.342], [0.732, 8.362, 18.587], [0.814, 0.059, 22.819], [8.729, 5.306, 23.914], [1.344, 4.14, 15.72], [1.124, 7.108, 20.791], [6.064, 7.059, 22.81], [6.211, 6.513, 20.26], [5.194, 3.707, 18.789], [1.383, -0.201, 16.263], [4.726, 5.413, 17.549], [2.223, 1.805, 22.337], [7.851, 5.278, 20.197], [4.945, 1.809, 22.523], [7.587, 1.874, 20.209], [9.765, 3.861, 17.739], [1.015, 0.761, 14.788], [8.746, 9.295, 19.848], [6.056, 1.511, 16.339], [6.222, 8.278, 15.298], [2.722, 9.585, 12.066], [3.752, 1.996, 18.909], [0.039, 3.182, 12.012], [-0.239, 2.966, 19.227], [3.308, 7.26, 19.575], [6.312, 3.463, 20.59], [4.82, 8.498, 12.986], [4.623, 0.526, 16.983], [5.211, 3.183, 16.748], [4.489, 7.969, 14.81], [0.985, 0.096, 20.656], [5.282, 1.597, 14.67], [1.0, 6.858, 16.337], [9.196, 6.564, 19.471], [3.854, 4.516, 19.969], [2.621, 1.647, 15.171], [4.429, 6.236, 14.713], [5.015, 4.817, 15.831], [4.027, 7.875, 16.767], [8.045, 4.299, 16.88], [0.49, 5.145, 16.789], [9.315, 8.286, 18.608]]}, "run_times": ["melt and quench of 2 cells with the learned potential PET-MAD, 64 runs (170 atoms): 2,884 to 5,459 s each on 4 vCPUs (AMD EPYC).", "r²SCAN relaxation, 127 runs (170 atoms): 126 to 1,342 s each on 16 vCPUs (AMD EPYC, Intel Xeon).", "HSE06 single point, 4 runs (170 atoms): 478 to 1,537 s each on 16 vCPUs (AMD EPYC, Intel Xeon)."]}